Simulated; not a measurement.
{"formula": "Sr2SiF8", "space_group": "C2/m", "property": "band gap", "method": {"name": "HSE06, without phonons or spin–orbit coupling, but for the values that name the coupling", "program": "dft"}, "values": {"band_gap_eV": 8.94, "gap_type": "direct", "valence_top_at": "Γ", "conduction_bottom_at": "Γ", "least_direct_gap_eV": 8.94, "band_gap_with_spin_orbit_eV": 8.94}, "structure": {"cell": {"a": 9.675, "b": 7.339, "c": 4.643, "beta": 109.6}, "sites": [["Sr", "4i", 0.333, 0, 0.6467], ["Si", "2a", 0, 0, 0], ["F", "4i", 0.1063, 0, 0.7849], ["F", "4i", 0.4056, 0, 0.1954], ["F", "8j", 0.1106, 0.1637, 0.2301]], "relaxed_in": "r²SCAN", "starting_structure": "a calculated one from the Alexandria database"}, "ground_state": {"method": "r²SCAN", "program": "dft", "energy_above_hull_meV_per_atom": 37, "band_gap_eV": 7.59, "magnetic_order": "none"}, "notes_on_the_results": {"notes": ["Spin–orbit coupling doesn't change the gap in r²SCAN on this structure, and so is taken not to change HSE06's."], "on_the_method": {"known_error": "In our tests on 19 halides to which it gave over 6 eV, HSE06 was 2 eV narrower than the measured gap on average."}}, "run_times": {"this_property": ["HSE06 single point with band energies (11 atoms, 36 k-points, bands at 4 k-points): 13 s on 16 vCPUs (AMD EPYC).", "r²SCAN+SOC single point with band energies (11 atoms, 60 k-points, with a search for the band edges over many further k-points): 13 s on 16 vCPUs (Intel Xeon).", "Together these used 6.9 vCPU-minutes.", "Of these, the runs added for a study of the band edges with spin–orbit coupling (methods run: r²SCAN+SOC) used 3.5 vCPU-minutes.", "A calculation may also rest on runs that weren't added for it."]}}